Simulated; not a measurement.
{"material": "amorphous SiO₂/largely crystalline HfO₂ with an oxide layer of 50% B and 50% Sc, at 10.9×10¹⁴ cations/cm²", "family": "thinner and thicker dipole layers between amorphous silica and largely crystalline hafnia", "design": {"dopant": "Sc", "codopant": "B", "share": 50, "cations": 12}, "added_cations_1e14_per_cm2": {"B": 5.44, "Sc": 5.44}, "method": "Learned potentials made this structure. NEP89 quenched the two films, and PET-MAD relaxed them, and then, with every mass set to 25 u, melted the middle of the stack at 5000 K, held it at 3200 K for 4.5 ps, cooled it to 1400 K in 9 ps and then to 100 K, and relaxed it. r²SCAN at 500 eV (PAW, Γ point, dipole correction) then relaxed it for up to 12 steps, towards 0.12 eV/Å. Atoms tagged 0 stayed where the potentials put them, and those tagged 2 moved as one body. The undoped stacks' and crystalline oxides' values were calculated beforehand in the DFT code, with the same PAW files. A threshold shift is the vacuum step of a blank, which is the same stack with a layer of HfO₂, less this stack's. The blank's layer has as many cations as this one. What HSE06 adds to the blank is taken from a blank with eight. No cell was tested for whether bonds still join the silica to the hafnia.", "check_against_measurements": "At this dose the method failed its check. With La, Al and Y, mean shifts from the blank were 0.37 V off, where predicting no shift gives 0.29, though the three came out in the measured order. From the stack with no layer, which wasn't the check's zero, they were 0.20 V off. The measured values were interpolated or scaled from other doses, and the other elements and quantities are unchecked at this one. No measured shift was compared for B. Measured with Sc alone, in other stacks: −0.05 V for a whole film of its oxide, with fixed charge taken out (Adachi et al., ECS Transactions 11(4), 157, 2007).", "limits": "There is no silicon channel, gate metal or fixed charge, and the layer was put at the interface by hand. The potentials have no explicit long-range electrostatics. PET-MAD's energies favour large dipoles more than r²SCAN's do, so it probably exaggerates differences between layers. The slab's free faces can set its gap. The melt's height is fixed by an assumed volume for each oxide, which the added thickness mostly repeats.", "note": "This is one small glass. Its step scatters from glass to glass by 0.6 to 1.2 V, depending on the layer, so only the mean of many is a prediction. A state's shares are as the DFT code divides it among the atoms, and another division would give other shares.", "zero_of_the_shifts": "The blank only adds HfO₂ to HfO₂, which should shift nothing, yet its vacuum step lies 0.41 ± 0.05 V from that of the stack with no layer, for an unknown cause. So the zero of these shifts is unsure by about that much, and those from the blank were mostly more negative than the measured ones. This layer's mean shift is negative from the blank and positive from the stack with no layer, so the calculation doesn't show which way it moves a threshold.", "threshold_shift_of_all_cells_V": {"mean": -0.246, "standard_error": 0.081, "cells": 127, "mean_from_the_stack_with_no_layer": 0.161}, "r2SCAN": {"vacuum_step_hafnia_less_silica_eV": -1.923, "slab_gap_eV": 3.629, "highest_filled_state_shares": {"Si": 0.01, "O": 0.93, "Hf": 0.02, "B": 0.03, "Sc": 0.01}, "lowest_empty_state_shares": {"Si": 0.0, "O": 0.25, "Hf": 0.07, "B": 0.01, "Sc": 0.67}, "threshold_shift_V": 0.299, "largest_force_left_eV_per_angstrom": 0.084, "dopants": {"B": {"effective_coordination_number": 2.94, "oxygen_bond_angstrom": 1.369, "share_of_its_oxygens_on_Si": 0.29, "share_of_its_oxygens_on_Hf": 0.29}, "Sc": {"effective_coordination_number": 4.91, "oxygen_bond_angstrom": 2.063, "share_of_its_oxygens_on_Si": 0.22, "share_of_its_oxygens_on_Hf": 0.63}}, "Si_O_Si_bridges": 42, "oxygens_on_one_Si": 12, "O_O_bonds": 0}, "structure_from_the_learned_potentials": {"cell_angstrom": [10.5, 10.5, 30.0], "elements": "Si Si O O O O Si Si O Si Si Si O O Si O O O O O Si Si Si O Si Si O O Si Si O Si O O O O O Si Si O O O O O O O O O O O Si O Si O O O Si O O O Si O O O O O O O O Si Si O O O O O Hf Hf Hf O O O Hf O O O O O Hf O Hf O Hf O O O O Hf O O Hf O Hf Hf Hf O O Hf Hf O Hf O O O O O Hf O O O O O Hf Hf Hf O Hf O Hf O O O O O O Hf O O O O O Hf O Hf O O B O B O Sc B B O B O O Sc Sc O O O O B O Sc O O Sc O O O O Sc", "tags": "111011101000100000101010100111110001000011100110010010100101111001100101112111111212122221212121122212221112112222121112212121122211112222221121111111111111111111111111111111", "positions_angstrom": [[3.488, 9.53, 12.959], [8.07, 1.074, 9.322], [1.904, 5.7, 9.722], [2.651, 1.291, 7.376], [4.736, 3.479, 13.159], [9.88, 9.152, 11.785], [5.323, 4.705, 17.397], [8.625, 1.405, 6.266], [8.277, 6.947, 12.565], [2.862, 2.906, 7.306], [1.826, 6.92, 8.659], [10.411, 3.842, 6.217], [6.324, 10.448, 15.256], [6.499, 3.457, 7.54], [7.624, 4.631, 7.584], [4.256, 3.054, 6.385], [7.015, 5.874, 6.76], [8.949, 10.359, 5.844], [5.772, 6.269, 17.415], [7.37, 8.236, 5.718], [10.451, 0.075, 11.133], [3.783, 0.12, 7.413], [2.679, 4.329, 10.116], [3.461, 9.398, 6.382], [8.371, 8.446, 11.901], [7.291, 8.768, 8.924], [8.755, 1.414, 7.91], [7.207, 5.145, 14.311], [0.276, 3.004, 11.659], [8.183, 3.85, 10.345], [0.149, 1.399, 12.072], [6.327, 9.373, 13.98], [2.096, 7.242, 5.513], [6.136, 8.044, 8.034], [7.091, 1.838, 5.78], [4.061, 4.651, 10.865], [9.135, 4.276, 7.129], [0.604, 6.722, 6.0], [6.324, 7.329, 6.571], [3.176, 3.6, 8.765], [0.814, 9.955, 14.769], [3.025, 8.459, 14.036], [7.454, 2.41, 10.014], [7.843, 4.937, 9.148], [9.776, 2.42, 5.635], [7.67, 8.233, 10.421], [1.668, 8.3, 9.441], [1.421, 3.504, 6.8], [3.222, 7.095, 7.836], [9.76, 3.464, 10.466], [3.409, 7.758, 6.358], [8.639, 8.682, 7.965], [7.294, 5.653, 12.758], [4.869, 7.239, 5.849], [3.264, 9.192, 11.398], [10.0, 7.893, 5.735], [8.78, 8.806, 6.317], [1.377, 0.064, 10.337], [7.026, 10.352, 9.172], [7.569, 9.432, 12.934], [4.509, 4.89, 12.4], [5.051, 9.856, 13.097], [1.761, 3.357, 11.051], [5.224, 0.85, 7.189], [3.758, 9.966, 8.874], [10.498, 3.751, 13.037], [5.755, 5.935, 12.35], [0.204, 5.249, 5.38], [0.657, 6.54, 7.618], [2.575, 9.534, 9.974], [5.748, 2.313, 6.668], [9.272, 0.466, 10.153], [6.215, 4.323, 18.794], [8.712, 4.824, 19.708], [8.047, 2.634, 24.615], [4.731, 9.813, 16.903], [7.42, 6.215, 18.958], [5.047, 4.515, 20.579], [4.814, 8.026, 20.442], [1.496, 1.129, 18.562], [7.804, 9.041, 17.359], [2.797, 6.139, 24.608], [10.48, 8.001, 20.556], [10.489, 2.637, 24.558], [1.214, 9.583, 20.882], [8.049, 6.133, 24.61], [2.79, 9.638, 24.612], [10.442, 7.89, 22.601], [9.194, 7.886, 24.187], [2.383, 4.087, 14.65], [6.607, 9.634, 23.087], [1.296, 2.564, 20.836], [9.194, 0.883, 24.19], [0.792, 6.128, 21.0], [7.72, 4.38, 22.798], [6.312, 9.64, 20.998], [9.805, 10.256, 18.426], [3.941, 0.885, 24.188], [5.193, 0.884, 22.603], [7.722, 0.882, 22.802], [2.614, 2.766, 19.125], [5.193, 7.883, 22.601], [3.941, 7.887, 24.185], [3.943, 4.386, 24.189], [0.042, 0.714, 20.261], [0.743, 7.435, 18.746], [4.054, 1.335, 18.671], [1.357, 6.139, 23.082], [1.643, 7.859, 15.318], [6.393, 6.124, 20.878], [6.607, 6.133, 23.086], [7.721, 7.885, 22.8], [5.193, 4.384, 22.604], [10.444, 0.885, 22.602], [3.51, 8.04, 18.807], [10.49, 6.138, 24.555], [2.418, 6.306, 18.529], [9.146, 9.814, 20.801], [9.411, 2.381, 20.214], [2.471, 7.889, 22.793], [2.472, 0.888, 22.796], [3.8, 6.062, 20.269], [6.606, 2.631, 23.088], [7.694, 9.635, 19.382], [1.354, 9.638, 23.082], [1.361, 4.426, 18.933], [5.182, 1.023, 20.429], [10.485, 9.638, 24.557], [1.358, 2.637, 23.084], [2.796, 2.638, 24.613], [8.068, 2.687, 17.469], [1.697, 9.41, 17.038], [8.754, 7.678, 19.533], [6.224, 7.972, 14.76], [5.232, 9.634, 24.555], [9.194, 4.382, 24.185], [5.238, 2.634, 24.561], [5.24, 6.138, 24.561], [8.042, 9.634, 24.62], [2.472, 4.387, 22.798], [3.888, 2.86, 20.633], [10.476, 4.252, 20.446], [10.444, 4.383, 22.599], [3.17, 9.983, 18.29], [1.347, 6.193, 14.271], [3.918, 9.89, 20.299], [8.521, 2.559, 16.233], [3.826, 4.352, 17.99], [1.637, 0.46, 14.406], [2.565, 6.711, 16.657], [3.579, 2.428, 14.324], [5.165, 0.29, 15.953], [6.953, 4.094, 15.136], [10.165, 7.337, 15.906], [9.576, 6.101, 16.299], [7.845, 3.064, 15.133], [9.982, 4.896, 15.982], [0.369, 3.526, 14.892], [6.116, 8.221, 16.689], [9.76, 2.004, 15.97], [4.457, 1.39, 15.729], [6.39, 2.767, 20.981], [7.761, 4.453, 11.772], [2.348, 5.333, 14.008], [1.648, 1.629, 15.162], [9.64, 8.246, 17.606], [2.676, 0.448, 13.433], [6.79, 0.914, 19.19], [7.706, 2.82, 19.324], [6.248, 8.069, 19.053], [8.58, 6.346, 17.258], [5.84, 4.061, 16.017], [3.3, 5.696, 13.114], [0.459, 0.549, 16.746]]}, "structure_after_r2SCAN": {"cell_angstrom": [10.5, 10.5, 30.0], "elements": "Si Si O O O O Si Si O Si Si Si O O Si O O O O O Si Si Si O Si Si O O Si Si O Si O O O O O Si Si O O O O O O O O O O O Si O Si O O O Si O O O Si O O O O O O O O Si Si O O O O O Hf Hf Hf O O O Hf O O O O O Hf O Hf O Hf O O O O Hf O O Hf O Hf Hf Hf O O Hf Hf O Hf O O O O O Hf O O O O O Hf Hf Hf O Hf O Hf O O O O O O Hf O O O O O Hf O Hf O O B O B O Sc B B O B O O Sc Sc O O O O B O Sc O O Sc O O O O Sc", "tags": "111011101000100000101010100111110001000011100110010010100101111001100101112111111212122221212121122212221112112222121112212121122211112222221121111111111111111111111111111111", "positions_angstrom": [[3.738, 9.795, 12.802], [8.083, 1.072, 9.327], [1.894, 5.711, 9.724], [2.651, 1.291, 7.376], [5.025, 3.764, 12.953], [10.092, 9.208, 11.698], [5.71, 5.195, 17.273], [8.625, 1.405, 6.266], [8.56, 7.064, 12.488], [2.862, 2.906, 7.306], [1.826, 6.92, 8.659], [10.411, 3.842, 6.217], [6.573, 10.804, 14.969], [6.499, 3.457, 7.54], [7.624, 4.631, 7.584], [4.256, 3.054, 6.385], [7.015, 5.874, 6.76], [8.949, 10.359, 5.844], [6.153, 6.75, 17.235], [7.37, 8.236, 5.718], [10.544, 0.168, 11.069], [3.783, 0.12, 7.413], [2.761, 4.398, 10.089], [3.461, 9.398, 6.382], [8.575, 8.542, 11.796], [7.291, 8.768, 8.924], [8.755, 1.414, 7.91], [7.338, 5.426, 14.167], [0.395, 3.092, 11.578], [8.3, 3.862, 10.308], [0.247, 1.497, 12.002], [6.533, 9.675, 13.746], [2.096, 7.242, 5.513], [6.136, 8.044, 8.034], [7.091, 1.838, 5.78], [4.168, 4.842, 10.719], [9.135, 4.276, 7.129], [0.604, 6.722, 6.0], [6.324, 7.329, 6.571], [3.176, 3.6, 8.765], [1.113, 10.268, 14.613], [3.436, 8.823, 14.018], [7.532, 2.429, 10.04], [7.843, 4.937, 9.148], [9.776, 2.42, 5.635], [7.77, 8.252, 10.39], [1.674, 8.306, 9.448], [1.421, 3.504, 6.8], [3.222, 7.095, 7.836], [9.895, 3.489, 10.345], [3.409, 7.758, 6.358], [8.639, 8.682, 7.965], [7.536, 5.803, 12.599], [4.869, 7.239, 5.849], [3.313, 9.249, 11.356], [10.0, 7.893, 5.735], [8.78, 8.806, 6.317], [1.442, 0.152, 10.24], [7.026, 10.352, 9.172], [7.806, 9.614, 12.754], [4.774, 5.161, 12.18], [5.302, 10.165, 12.793], [1.927, 3.414, 11.083], [5.224, 0.85, 7.189], [3.758, 9.966, 8.874], [10.622, 3.927, 12.903], [6.061, 6.136, 12.019], [0.204, 5.249, 5.38], [0.657, 6.54, 7.618], [2.585, 9.549, 9.945], [5.748, 2.313, 6.668], [9.298, 0.477, 10.15], [6.652, 4.851, 18.638], [9.147, 5.392, 19.548], [8.527, 3.206, 24.402], [5.107, 10.288, 16.756], [7.823, 6.752, 18.791], [5.461, 5.052, 20.384], [5.258, 8.57, 20.252], [1.891, 1.663, 18.349], [8.194, 9.56, 17.118], [3.277, 6.711, 24.396], [10.89, 8.584, 20.342], [10.968, 3.209, 24.345], [1.66, 10.147, 20.648], [8.529, 6.705, 24.397], [3.27, 10.21, 24.399], [10.922, 8.462, 22.388], [9.673, 8.458, 23.974], [2.676, 4.408, 14.409], [7.086, 10.206, 22.874], [1.751, 3.118, 20.648], [9.674, 1.455, 23.977], [1.281, 6.705, 20.771], [8.199, 4.953, 22.585], [6.78, 10.188, 20.786], [10.199, 10.75, 18.217], [4.42, 1.457, 23.975], [5.672, 1.456, 22.39], [8.202, 1.454, 22.589], [3.033, 3.289, 18.955], [5.673, 8.455, 22.388], [4.42, 8.459, 23.972], [4.423, 4.958, 23.976], [0.468, 1.263, 20.044], [1.117, 7.986, 18.546], [4.46, 1.86, 18.489], [1.837, 6.711, 22.869], [2.014, 8.22, 15.219], [6.824, 6.681, 20.683], [7.087, 6.705, 22.874], [8.2, 8.457, 22.587], [5.672, 4.956, 22.392], [10.924, 1.457, 22.389], [3.888, 8.577, 18.674], [10.969, 6.71, 24.342], [2.79, 6.841, 18.461], [9.578, 10.378, 20.589], [9.868, 2.947, 20.023], [2.95, 8.461, 22.58], [2.952, 1.46, 22.583], [4.233, 6.618, 20.144], [7.086, 3.203, 22.875], [8.118, 10.188, 19.142], [1.834, 10.211, 22.869], [1.762, 4.949, 18.746], [5.628, 1.576, 20.222], [10.964, 10.211, 24.344], [1.837, 3.209, 22.871], [3.275, 3.21, 24.4], [8.508, 3.259, 17.307], [2.109, 9.899, 16.869], [9.15, 8.232, 19.332], [6.374, 8.322, 14.592], [5.711, 10.206, 24.342], [9.674, 4.954, 23.972], [5.717, 3.206, 24.348], [5.719, 6.71, 24.348], [8.522, 10.206, 24.407], [2.951, 4.959, 22.585], [4.335, 3.383, 20.457], [10.907, 4.811, 20.253], [10.923, 4.955, 22.386], [3.557, 10.507, 18.133], [1.736, 6.566, 14.155], [4.378, 10.438, 20.126], [8.854, 2.986, 16.058], [4.248, 4.869, 17.954], [1.894, 0.771, 14.176], [2.951, 7.121, 16.575], [3.81, 2.714, 14.026], [5.46, 0.691, 15.715], [7.178, 4.386, 15.013], [10.525, 7.75, 15.723], [9.897, 6.535, 16.104], [8.07, 3.355, 14.979], [10.23, 5.318, 15.752], [0.662, 3.92, 14.715], [6.478, 8.699, 16.506], [10.086, 2.418, 15.79], [4.717, 1.761, 15.467], [6.844, 3.321, 20.791], [8.0, 4.507, 11.749], [2.709, 5.689, 13.843], [1.902, 1.977, 14.865], [9.998, 8.724, 17.384], [2.921, 0.724, 13.195], [7.227, 1.476, 18.983], [8.151, 3.384, 19.15], [6.652, 8.614, 18.827], [8.928, 6.831, 17.074], [6.133, 4.403, 15.954], [3.678, 6.05, 12.972], [0.844, 0.995, 16.551]]}, "run_times": ["melt and quench of 2 cells with the learned potential PET-MAD, 64 runs (174 atoms): 3,039 to 5,379 s each on 4 vCPUs (AMD EPYC).", "r²SCAN relaxation, 127 runs (174 atoms): 98 to 826 s each on 16 vCPUs (AMD EPYC, Intel Xeon).", "HSE06 single point, 4 runs (174 atoms): 584 to 919 s each on 16 vCPUs (AMD EPYC, Intel Xeon)."]}